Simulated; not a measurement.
{"formula": "C14H18Ag2I4N2", "space_group": "P-1", "property": "relaxed structure and formation energy", "method": {"name": "r²SCAN+rVV10", "program": "dft", "known_error": "On molecular and organic crystals with hydrogen in our tests, none with a Hubbard U, it put 14 formation energies 0.1 eV per atom below their measured enthalpies, and made volumes 5% too small, on average. Its competing phases and elements may have used any of our builds. Put on one zero, their energies agreed within 0.13 meV per atom in nine of ten, but about one magnetic run in fifty ended in another state."}, "notes": ["The values with spin–orbit coupling rest on a further run, with no atom moved. All the others leave it out.", "The hull is built from a list of measured and predicted phases of these elements, in the same method. Most of those were relaxed by a learned potential and then loosely by DFT, which in a few left the potential's cell as it was.", "In our tests the cohesive energies of 22 transition metals missed by 0.4 eV per atom on average, and a compound carries its elements' errors in proportion.", "The formation energy leaves out zero-point energy, which matters with so much hydrogen.", "An organic compound can lie far above the hull and still keep, since its bonds change only over high barriers.", "The groups are judged by their atoms' distances, and leave out bonds to metals.", "A label such as C1 counts that element's sites, in the structure's order.", "The formation energy is relative to fcc Ag, graphite, N₂ molecules, H₂ molecules and solid I₂.", "Our list of phases has no other structure of this formula, so none was compared.", "r²SCAN+rVV10 puts Cu's and Ag's filled d levels too high, so such a compound's gap is typically 0.6 to 1.1 eV too narrow, and can close.", "With spin–orbit coupling a gap in r²SCAN+rVV10 is usually too narrow, so it needn't be nearer the real one than the gap without."], "structure": {"cell": {"a": 7.229, "b": 8.255, "c": 9.219, "alpha": 90.7, "beta": 92.15, "gamma": 107.62}, "sites": [["Ag", "2i", 0.2429, 0.0056, 0.0051], ["C", "2i", 0.1106, 0.3398, 0.2548], ["C", "2i", 0.1227, 0.3616, 0.4051], ["C", "2i", 0.2257, 0.4662, 0.1705], ["C", "2i", 0.2517, 0.5061, 0.4677], ["C", "2i", 0.3534, 0.6083, 0.2378], ["C", "2i", 0.4219, 0.9231, 0.4672], ["C", "2i", 0.4933, 0.2225, 0.5478], ["N", "2i", 0.3664, 0.6248, 0.3838], ["H", "2i", 0.0136, 0.2248, 0.2041], ["H", "2i", 0.0369, 0.2661, 0.4755], ["H", "2i", 0.2198, 0.4548, 0.0532], ["H", "2i", 0.2703, 0.5313, 0.5841], ["H", "2i", 0.2991, 0.8869, 0.5387], ["H", "2i", 0.3693, 0.9531, 0.3612], ["H", "2i", 0.3667, 0.1879, 0.6151], ["H", "2i", 0.4497, 0.7101, 0.1786], ["H", "2i", 0.451, 0.2578, 0.4408], ["I", "2i", 0.0525, 0.1764, 0.8066], ["I", "2i", 0.4096, 0.7737, 0.8593]], "relaxed_in": "r²SCAN+rVV10", "before_relaxation": {"source": "a measured one from the Crystallography Open Database", "space_group": "P-1", "cell": {"a": 7.339, "b": 8.503, "c": 9.258, "alpha": 92.44, "beta": 91.19, "gamma": 108.1}, "sites": [["Ag", "2i", 0.2468, 0.005, 0.0025], ["C", "2i", 0.1128, 0.3478, 0.2634], ["C", "2i", 0.136, 0.3732, 0.4115], ["C", "2i", 0.2189, 0.4673, 0.1774], ["C", "2i", 0.2652, 0.5185, 0.4696], ["C", "2i", 0.3461, 0.612, 0.2363], ["C", "2i", 0.4238, 0.9239, 0.4677], ["C", "2i", 0.4908, 0.2155, 0.5535], ["N", "2i", 0.3668, 0.6316, 0.382], ["H", "2i", 0.0263, 0.2508, 0.2223], ["H", "2i", 0.0655, 0.2934, 0.4717], ["H", "2i", 0.2047, 0.4504, 0.0774], ["H", "2i", 0.2814, 0.5375, 0.5694], ["H", "2i", 0.3171, 0.8913, 0.5318], ["H", "2i", 0.3762, 0.9482, 0.3755], ["H", "2i", 0.3827, 0.181, 0.6161], ["H", "2i", 0.4159, 0.6939, 0.1776], ["H", "2i", 0.4437, 0.2389, 0.4608], ["I", "2i", 0.0505, 0.1605, 0.8107], ["I", "2i", 0.4133, 0.7746, 0.8612]]}}, "values": {"formation_energy_eV_per_atom": -0.112, "energy_above_hull_meV_per_atom": 146, "cohesive_energy_eV_per_atom": 4.4, "band_gap_eV": 1.76, "gap_is_direct": false, "least_direct_gap_eV": 1.92, "density_g_per_cm3": 2.97, "volume_Å3_per_atom": 13.1, "magnetic_order": "none", "formation_energy_with_spin_orbit_eV_per_atom": -0.109, "band_gap_with_spin_orbit_eV": 1.57, "least_direct_gap_with_spin_orbit_eV": 1.77, "covalent_groups_of_non_metals_per_formula_unit": {"C14H18N2": 1}, "dimensions_of_bonding": 1, "is_polar": false, "nearest_neighbours_Å": {"C–H": 1.08, "C–N": 1.35, "Ag–I": 2.85}, "neighbours": {"Ag": "4 I at 2.85 to 2.90 Å [AgI₄ tetrahedron, angles 98 to 117°]", "C1, C2 and C3": "1 H at 1.08 Å and 2 C at 1.38 to 1.39 Å (C–C–C 119°)", "C4 and C5": "1 H at 1.08 to 1.09 Å, 1 N at 1.35 Å and 1 C at 1.38 Å (N–C–C 120°)", "C6": "2 H at 1.09 and 1.10 Å (108° apart) and 2 C at 1.51 and 1.52 Å (C–C–C 109°)", "C7": "2 H at 1.09 Å (109° apart), 1 N at 1.47 Å and 1 C at 1.51 Å (N–C–C 112°)", "N": "3 C (2 at 1.35 and 1 at 1.47 Å)", "H1, H2, H3, H4, H5, H6, H7, H8 and H9": "1 C at 1.08 to 1.10 Å", "I1 and I2": "2 Ag at 2.85 to 2.90 Å (75 to 82° apart)"}, "shortest_distances_of_other_pairs_Å": {"Ag–Ag": 3.48}, "lowest_mixture_of_other_formulas": [{"formula": "CH4", "space_group": "I-43m", "share_of_atoms": 0.312, "formation_energy_eV_per_atom": -0.258, "structure_is_from": "the Materials Project"}, {"formula": "NH4I", "space_group": "P4/nmm", "share_of_atoms": 0.3, "formation_energy_eV_per_atom": -0.499, "structure_is_from": "the Materials Project"}, {"formula": "C", "share_of_atoms": 0.287}, {"formula": "AgI", "space_group": "P6_3mc", "share_of_atoms": 0.1, "formation_energy_eV_per_atom": -0.269, "structure_is_from": "the Materials Project"}], "energy_above_that_mixture_meV_per_atom": 146}, "measured": ["Measured at 298 K: a = 7.339 Å, b = 8.503 Å, c = 9.258 Å, α = 92.44°, β = 91.19° and γ = 108.10° (Qiao et al., CrystEngComm, 2012; COD 7207840). The relaxed volume is 4.5% smaller. In the measured cell, the relaxed fractional coordinates put every atom but H within 0.14 Å of its measured place, and every H within 0.27 Å. A measured place of H is often rough, above all where it was found with X-rays, which hardly see H and put it too near the atom that it is bonded to.", "Measured: volume 13.71 Å³/atom (298 K, diffraction)."], "notes_on_the_results": {"notes": ["DFT reaches this structure both by itself and after a learned potential has taken the relaxation's first steps. No distortion of lower symmetry was looked for, except any that an order of spins or orbitals brings, so the crystal may be unstable against one.", "Through its 4 I, Ag shares edges with 2 Ag. That count leaves out C and N.", "The strongest bonds, judged by their lengths, form chains and separate C₁₄H₁₈N₂ groups, and the shortest contact between those is H–H at 2.37 Å. That joins two of one kind of part, and not parts of different kinds. Between atoms other than H it is C–C at 3.39 Å.", "No moments survive from a start with parallel spins.", "The band gap is indirect, from Γ to the zone-boundary point k = (0.5, 0, −0.5). The least direct gap lies at a point near k = (0.25, −0.07, 0.37). Here k is in the reciprocal axes of the conventional cell."]}, "run_times": {"relaxation_and_ground_state": ["The learned potential PET-MAD, first guess at the structure, which DFT may not use (40 atoms): 39 s on 4 vCPUs (AMD EPYC).", "r²SCAN+rVV10 single point, 3 runs (40 atoms): from 8 s (18 k-points) to 16 s (24 k-points, spin-polarised) on 16 vCPUs (AMD EPYC), summing to 38 s.", "r²SCAN+rVV10 relaxation, 5 runs (40 atoms): from 11 s (24 k-points, 2 steps) to 49 s (24 k-points, 11 steps) on 16 vCPUs (AMD EPYC), summing to 2.5 min.", "r²SCAN+rVV10 single point with band energies, 3 runs (40 atoms, 24 k-points): from 18 s (bands at 30 k-points) to 32 s (bands at 107 k-points) on 16 vCPUs (AMD EPYC), summing to 72 s.", "r²SCAN+rVV10+SOC single point with band energies, 2 runs (40 atoms, 18 k-points): 29 s (with a search for the band edges over many further k-points) and 42 s (bands at 14 k-points) on 16 vCPUs (AMD EPYC).", "Together these used 92 vCPU-minutes."]}}